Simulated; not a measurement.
{"material": "amorphous Si₆₄Mg₃₆ oxynitride with 63% N", "nominal_atomic_percent": {"Mg": 16.02, "N": 34.96, "O": 20.53, "Si": 28.48}, "how_its_cells_were_made": "The learned potential PET-MAD-S 1.6 cooled 6 melts of about 100 atoms (starting temperature 3700 to 4200 K) at 81 to 92 K/ps, with its pressure corrected to DFT's, to 45% of their starting temperature, and then to 300 K in a few ps. VASP, in r²SCAN+rVV10 without spin, then relaxed each glass's atoms and volume at 0 K. Springs kept the hot anions from pairing. So fast a quench leaves more disorder than a real glass has, and the composition may really crystallise or unmix.", "cell": "Number 4 of 6. One cell's values scatter about the glass's.", "atoms_in_the_cell": {"Mg": 15, "N": 34, "O": 20, "Si": 28}, "structure": {"method": "A learned potential's quench, last relaxed in r²SCAN+rVV10 by our DFT code.", "cubic_cell_side_angstrom": 10.334, "positions_angstrom": {"Mg": [[3.02, 6.64, 5.2], [7.35, 4.18, 0.02], [5.49, 4.31, 5.08], [9.65, 7.82, 10.01], [1.08, 2.55, 7.2], [2.38, 10.25, 6.7], [3.84, 1.36, 9.24], [5.64, 7.62, 3.19], [3.1, 8.31, 0.19], [5.93, 2.29, 2.18], [8.6, 1.48, 0.52], [7.95, 8.94, 5.91], [9.67, 9.15, 2.57], [6.92, 9.28, 0.47], [9.4, 5.83, 5.21]], "N": [[1.09, 10.2, 3.38], [9.66, 5.69, 9.67], [8.24, 4.22, 4.38], [8.44, 5.11, 1.63], [2.0, 2.64, 3.68], [7.02, 1.57, 3.8], [6.72, 2.25, 0.42], [9.74, 3.8, 7.42], [4.99, 2.43, 5.75], [10.21, 6.58, 7.02], [3.26, 9.47, 1.81], [1.64, 8.48, 5.86], [4.32, 3.38, 8.4], [0.76, 9.25, 0.74], [9.86, 7.11, 3.14], [5.58, 5.44, 6.86], [3.74, 4.98, 4.09], [9.81, 3.04, 0.53], [5.16, 8.1, 9.87], [5.88, 9.61, 2.63], [5.94, 4.14, 2.87], [3.46, 3.91, 1.51], [5.7, 0.35, 8.96], [3.14, 6.2, 10.12], [1.1, 5.3, 4.5], [9.52, 9.5, 7.0], [6.96, 3.44, 8.37], [3.61, 9.78, 4.49], [0.46, 0.97, 9.08], [1.05, 5.35, 1.52], [5.09, 7.58, 5.21], [1.9, 1.52, 1.11], [7.87, 2.09, 6.05], [8.28, 1.45, 8.55]], "O": [[2.57, 3.69, 6.17], [1.77, 3.62, 9.78], [6.11, 10.19, 5.67], [6.41, 8.21, 7.5], [8.29, 0.13, 1.81], [0.89, 8.48, 8.61], [7.72, 6.94, 5.79], [2.83, 9.95, 9.36], [4.17, 9.28, 7.18], [4.89, 6.33, 1.73], [8.6, 9.46, 9.56], [2.14, 7.51, 3.42], [1.04, 1.19, 5.79], [2.89, 1.57, 7.51], [5.82, 5.35, 9.69], [8.27, 9.37, 4.05], [7.21, 6.48, 3.21], [9.72, 1.93, 3.85], [8.21, 7.87, 1.14], [4.19, 1.51, 2.59]], "Si": [[2.3, 4.13, 4.56], [7.35, 10.33, 3.15], [0.88, 1.42, 4.22], [7.44, 4.8, 3.05], [2.39, 4.86, 0.46], [6.66, 1.76, 9.16], [1.76, 10.18, 1.73], [4.46, 4.88, 2.55], [2.85, 2.46, 2.21], [5.34, 9.08, 8.45], [0.85, 2.31, 10.27], [2.02, 8.97, 4.28], [9.2, 0.06, 8.38], [8.51, 6.76, 2.23], [0.34, 8.22, 7.01], [4.77, 9.18, 5.63], [8.32, 2.84, 7.52], [4.79, 6.48, 10.31], [4.3, 10.17, 2.86], [5.58, 4.46, 8.22], [1.24, 9.83, 9.53], [9.91, 5.36, 8.07], [8.37, 2.55, 4.48], [0.97, 6.25, 3.08], [9.92, 4.73, 0.77], [6.23, 6.91, 6.39], [6.33, 1.5, 5.47], [3.82, 2.78, 6.92]]}}, "density": {"method": "The volume that VASP's r²SCAN+rVV10 gave after the learned potential's quench.", "known_error": "It was 4% from the measured density (root mean square) in 45 oxide glasses and dense films.", "g_per_cm3": 2.93}, "thermal_conductivity": {"method": "Calculated by the harmonic theory of Allen and Feldman, in r²SCAN+rVV10 without spin, by our plane-wave PAW DFT code. That relaxed the cell's atoms again at its volume, to 0.003 eV/Å, and found its force constants by perturbation theory, at 500 eV and Γ. They were interpolated to 4×4×4 wavevectors, with the long-ranged forces of the Born charges. A mode's diffusivity sums its couplings to the others by the heat flux, and we gave that sum's delta function a Gaussian's standard deviation of 1.6 meV, which is four spacings of the lower half of the modes. The modes have Bose–Einstein statistics, and the structure is frozen at every temperature. Anharmonicity, the long free paths of sound waves, any electrons' heat and a film's interfaces are left out.", "known_error": "It usually reads low, and it failed its check on films. For about 55 bulk oxide glasses at room temperature, it gave a median 0.8 of the measured value, and 0.65 to 1.1 for eight in ten. About a quarter of those were measured as diffusivities, which we multiplied by our own heat capacities. For 19 oxide and nitride films the median was 0.8 too, but that range was 0.5 to 1.6, and it predicted the changes between one laboratory's films no better than assuming none. In–Zn and In–Ga–Zn oxides read 0.45 to 0.75, and no oxide of Hf or Zr could be checked. Other temperatures are nearly unchecked, and the cold values can be much lower still, as Si₃N₄'s was at 100 K.", "cautions": ["Some of these results are doubtful; see the notes after them."], "at_300_k_w_per_m_k": 1.27, "along_x_y_and_z_at_300_k_w_per_m_k": [1.23, 1.41, 1.16], "by_temperature_w_per_m_k": {"100 K": 0.517, "150 K": 0.804, "200 K": 1.01, "250 K": 1.16, "300 K": 1.27, "400 K": 1.41, "500 K": 1.49, "600 K": 1.55}, "notes_on_the_results": {"cautions": ["In this cell, halving or doubling the Gaussian changes the value at 100 K by 12%."]}}, "dielectric_response": {"method": "Perturbation theory in r²SCAN+rVV10 by our DFT code, on a shifted 2×2×2 mesh, with the ions' part from the harmonic modes at Γ. One soft mode can dominate that part in a cell.", "known_error": "These weren't themselves checked against measurements. In 356 oxide cells both constants were a median 2% above those of a method in VASP, whose static constant erred by about 25% against measured oxides. That one was 1.6 to 1.8 times too high for five of nine films with much La or Zr, and only 0.4 to 0.6 of the four highest measured constants, those of Nb₂O₅, SrTa₂O₆, LaLuO₃ and a bismuth borate.", "electronic_dielectric_constant": 3.5, "static_dielectric_constant": 9.01, "mean_born_charges_e": {"Mg": 2.1, "N": -2.32, "O": -1.99, "Si": 3.11}}, "run_times": ["r²SCAN+rVV10 relaxation, perturbation theory with a field and Allen–Feldman sums in our DFT code (97 atoms): 356 s on 16 vCPUs (AMD EPYC)."]}